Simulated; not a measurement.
{"material": "amorphous Ga₃₀Si₁₁Te₅₉", "nominal_atomic_percent": {"Ga": 30.0, "Si": 11.0, "Te": 59.0}, "how_its_cells_were_made": "A learned potential (a NEP) cooled 6 melts of about 100 atoms (starting temperature 1200 K) at 0.7 K/ps, under 0.3 GPa, and another, PET-MAD, annealed them. VASP, in r²SCAN+rVV10 without spin, then relaxed each glass's atoms and volume at 0 K. The melts were cooled under a load, which was chosen to bring six trial glasses near their measured densities. So fast a quench leaves more disorder than a real glass has, and the composition may really crystallise or unmix.", "cell": "Number 3 of 6. One cell's values scatter about the glass's.", "atoms_in_the_cell": {"Ga": 30, "Si": 11, "Te": 59}, "structure": {"method": "A learned potential's quench, last relaxed in r²SCAN+rVV10 by our DFT code.", "cubic_cell_side_angstrom": 14.918, "positions_angstrom": {"Ga": [[13.5, 10.89, 6.78], [8.71, 14.27, 12.4], [9.94, 10.78, 4.08], [10.56, 6.21, 13.13], [5.33, 12.12, 11.09], [6.86, 11.7, 2.63], [11.03, 13.98, 13.06], [13.39, 3.65, 5.07], [11.74, 4.01, 0.35], [0.98, 6.33, 10.81], [8.43, 7.88, 11.58], [11.45, 11.86, 9.91], [3.92, 1.89, 4.09], [9.17, 14.71, 8.5], [10.36, 2.07, 3.73], [3.8, 0.13, 9.78], [6.2, 6.16, 8.2], [4.14, 8.42, 10.57], [3.33, 12.89, 4.05], [2.08, 5.16, 6.98], [4.99, 5.72, 4.5], [14.3, 3.88, 8.55], [8.47, 2.87, 14.5], [14.85, 13.51, 9.3], [1.88, 13.8, 12.22], [3.87, 10.43, 2.08], [13.73, 11.07, 3.54], [12.34, 7.39, 4.78], [2.29, 11.35, 8.76], [5.96, 9.42, 4.81]], "Si": [[0.53, 11.91, 0.87], [14.91, 6.17, 14.18], [5.09, 3.67, 1.09], [0.09, 3.88, 13.57], [7.14, 2.34, 8.94], [12.57, 13.98, 9.65], [9.48, 14.17, 1.4], [11.46, 4.29, 6.41], [2.74, 3.78, 0.92], [7.71, 12.46, 11.21], [4.24, 4.66, 7.99]], "Te": [[8.56, 10.55, 12.65], [7.68, 0.2, 14.7], [11.32, 6.67, 7.09], [3.62, 14.8, 5.7], [8.84, 1.36, 10.62], [0.68, 2.82, 6.57], [9.58, 3.83, 1.81], [12.63, 9.81, 8.9], [10.53, 3.5, 12.92], [3.41, 10.31, 4.78], [4.31, 10.19, 12.46], [6.67, 8.35, 9.64], [7.54, 11.55, 5.22], [0.95, 14.11, 14.62], [2.34, 2.81, 13.51], [9.27, 3.49, 5.6], [13.88, 2.59, 0.44], [5.27, 3.49, 5.87], [14.45, 9.09, 5.1], [6.89, 7.15, 5.75], [1.28, 0.69, 10.25], [0.69, 12.57, 6.96], [11.88, 12.33, 5.1], [10.43, 8.41, 3.28], [7.16, 0.6, 7.11], [4.7, 13.0, 1.75], [11.67, 0.36, 7.57], [10.81, 7.29, 10.81], [8.25, 7.02, 14.02], [1.91, 9.83, 0.56], [0.89, 11.66, 11.02], [11.29, 11.26, 12.51], [8.95, 12.11, 8.97], [5.95, 1.77, 2.49], [12.47, 6.57, 0.15], [0.12, 6.45, 8.27], [0.7, 12.97, 3.2], [11.73, 14.68, 0.55], [6.2, 9.19, 2.11], [0.04, 8.07, 12.52], [4.54, 12.77, 8.6], [8.92, 14.81, 3.72], [3.52, 5.96, 11.18], [12.84, 1.43, 3.85], [12.8, 0.44, 11.71], [2.93, 8.92, 8.29], [9.24, 11.65, 1.49], [1.74, 2.52, 2.87], [8.17, 4.63, 9.03], [2.56, 6.47, 4.81], [13.74, 5.62, 3.48], [6.08, 3.58, 13.69], [14.17, 4.3, 11.21], [11.74, 3.04, 8.69], [13.14, 10.82, 1.05], [4.49, 14.39, 12.29], [4.73, 2.72, 9.74], [1.95, 6.22, 0.9], [5.91, 5.8, 2.08]]}}, "density": {"method": "The volume that VASP's r²SCAN+rVV10 gave after the learned potential's quench.", "known_error": "It was about 4% under the measured density in 32 chalcogenide glasses and films.", "g_per_cm3": 4.97}, "thermal_conductivity": {"method": "Calculated by the harmonic theory of Allen and Feldman, in r²SCAN+rVV10 without spin, by our plane-wave PAW DFT code. That relaxed the cell's atoms again at its volume, to 0.003 eV/Å, and found its force constants by perturbation theory, at 420 eV and Γ. They were interpolated to 4×4×4 wavevectors. The long-ranged forces of the Born charges are left out in this cell, where the filled and empty levels at that k-point, which may be a defect's, lie within 0.5 eV, and the levels there are smeared by 0.05 eV. A mode's diffusivity sums its couplings to the others by the heat flux, and we gave that sum's delta function a Gaussian's standard deviation of 0.37 meV, which is four spacings of the lower half of the modes. The modes have Bose–Einstein statistics, and the structure is frozen at every temperature. Anharmonicity, the long free paths of sound waves, any electrons' heat and a film's interfaces are left out.", "known_error": "It usually reads low, and it failed its check on changes. For about 35 chalcogenide glasses and films at room temperature, it gave a median of about 0.75 of the measured value, and 0.6 to 1.15 for eight in ten. Most bulk selenides read about 0.7, as did Ge₂Sb₂Te₅, the best-measured film, while one laboratory's films and two Te-rich glasses mostly read high. It followed the changes among bulk Ge–Ga–Se glasses, but among like tellurides it did worse than assuming none. Other temperatures are unchecked, and many such glasses soften or crystallise below 600 K.", "at_300_k_w_per_m_k": 0.136, "along_x_y_and_z_at_300_k_w_per_m_k": [0.154, 0.127, 0.126], "by_temperature_w_per_m_k": {"100 K": 0.126, "150 K": 0.132, "200 K": 0.134, "250 K": 0.135, "300 K": 0.136, "400 K": 0.136, "500 K": 0.137, "600 K": 0.137}}, "run_times": ["r²SCAN+rVV10 relaxation, perturbation theory and Allen–Feldman sums in our DFT code (100 atoms): 4,527 s on 16 vCPUs (AMD EPYC)."]}